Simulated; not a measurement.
{"material": "amorphous Co₇₂Ta₁₁Fe₁₀B₇", "nominal_atomic_percent": {"B": 7.0, "Co": 72.0, "Fe": 10.0, "Ta": 11.0}, "how_its_cells_were_made": "The learned potential PET-OMat-S 1.0 cooled 4 melts of about 100 atoms (starting temperature 3400 to 4000 K) at 94 to 110 K/ps, with its pressure corrected to DFT's, to 45% of their starting temperature, and then to 300 K in a few ps. VASP, in r²SCAN at one k-point, with collinear spin from a ferromagnetic start, then relaxed each glass's atoms and volume at 0 K. So fast a quench leaves more disorder than a real glass has, and the composition may really crystallise or unmix.", "cell": "Number 4 of 4. One cell's values scatter about the glass's.", "atoms_in_the_cell": {"B": 7, "Co": 72, "Fe": 10, "Ta": 11}, "structure": {"method": "A learned potential's quench, relaxed in r²SCAN by VASP.", "cubic_cell_side_angstrom": 10.442, "positions_angstrom": {"B": [[2.92, 7.7, 6.76], [9.47, 1.47, 0.68], [1.15, 7.22, 9.9], [9.56, 8.7, 1.22], [2.5, 7.39, 0.5], [7.35, 4.94, 6.05], [2.22, 6.16, 7.06]], "Co": [[9.59, 3.67, 5.55], [7.17, 10.05, 2.17], [4.83, 4.7, 1.51], [7.79, 7.77, 0.51], [7.86, 3.3, 7.24], [8.34, 1.68, 2.52], [7.43, 0.69, 8.44], [10.09, 0.01, 1.97], [1.73, 10.33, 3.29], [10.13, 3.99, 8.12], [0.51, 0.57, 9.9], [5.64, 8.36, 1.69], [6.41, 3.46, 0.36], [6.49, 5.25, 7.87], [0.26, 8.55, 3.42], [7.78, 8.85, 8.53], [0.56, 4.57, 1.76], [9.13, 5.7, 6.67], [6.79, 0.51, 4.44], [0.23, 5.99, 3.97], [6.36, 9.53, 10.23], [8.58, 7.76, 2.72], [9.86, 8.15, 9.69], [6.37, 1.35, 6.56], [7.0, 1.32, 0.35], [8.8, 5.64, 1.9], [3.47, 2.59, 8.48], [9.15, 2.07, 9.14], [5.77, 5.82, 5.19], [8.89, 1.43, 6.3], [2.18, 4.51, 8.17], [4.81, 1.98, 4.78], [0.94, 7.38, 5.91], [3.15, 8.6, 2.01], [3.76, 9.02, 10.18], [8.3, 6.54, 8.77], [2.93, 5.85, 5.04], [9.39, 3.73, 3.28], [9.2, 7.75, 5.04], [4.31, 2.25, 0.28], [2.76, 3.59, 1.58], [8.72, 10.16, 10.39], [5.35, 3.65, 6.57], [8.13, 9.68, 6.21], [2.09, 5.42, 0.05], [6.0, 2.68, 8.65], [4.23, 5.82, 7.06], [2.48, 9.48, 5.78], [4.57, 7.91, 5.66], [0.95, 4.92, 6.17], [4.77, 0.14, 1.26], [2.72, 0.55, 9.26], [8.16, 5.71, 4.31], [2.25, 1.37, 4.93], [3.89, 9.1, 7.84], [8.88, 10.05, 3.97], [8.0, 4.22, 9.33], [3.39, 1.84, 2.86], [7.23, 7.27, 6.61], [6.52, 6.31, 2.5], [4.34, 6.74, 0.64], [9.67, 10.36, 8.0], [6.66, 5.8, 0.12], [4.51, 7.02, 3.37], [9.54, 8.05, 7.27], [3.03, 3.51, 6.14], [7.1, 4.07, 2.43], [0.52, 6.35, 8.22], [2.95, 6.95, 8.84], [5.09, 0.53, 9.01], [0.21, 9.99, 5.75], [0.57, 2.16, 2.0]], "Fe": [[1.19, 9.09, 0.71], [10.24, 1.54, 4.29], [0.5, 7.01, 1.58], [2.4, 0.72, 1.16], [8.97, 3.44, 0.87], [5.8, 1.94, 2.49], [2.57, 5.87, 2.47], [9.92, 5.57, 10.23], [5.93, 9.48, 6.84], [2.39, 7.9, 4.09]], "Ta": [[4.38, 10.03, 3.88], [0.97, 1.99, 7.07], [4.41, 4.7, 9.37], [4.45, 4.21, 3.85], [7.19, 3.05, 4.69], [1.39, 9.05, 8.19], [1.52, 3.65, 4.05], [3.82, 0.94, 6.77], [5.57, 7.45, 8.81], [6.73, 8.28, 4.31], [1.28, 2.98, 10.02]]}}, "density": {"method": "The volume that VASP's r²SCAN gave after the learned potential's quench.", "known_error": "Against 31 measured amorphous metals it was 3% high on average, and its root-mean-square error in a change was 9%.", "g_per_cm3": 10.0}}